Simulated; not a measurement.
{"formula": "Nb2MoO8", "space_group": "P1", "property": "Bader charges", "method": {"name": "r²SCAN, with Bader's analysis of the density", "program": "our DFT code", "known_error": "In our tests on over 100 crystals, our DFT code's and VASP's mean charges of an element differed by 0.01 e in the median, and by about 0.3 e at most, in perchlorates, where our DFT code's match a calculation with all the electrons."}, "notes": ["Sites are numbered by element in the order of the structure's list, and are given only where an element's atoms differ by 0.05 e or more.", "A Bader charge is not an oxidation state: in a salt it's usually smaller, and in an alloy it also counts how the atoms share the space.", "Our own script averages the atoms' charges, and gives any maximum of the density on a bond between two like atoms of a non-metal or metalloid to those atoms.", "The remaining notes are on the crystal's structure and ground state.", "The gap in r²SCAN is typically 20 to 30% too narrow, by our tests."], "structure": {"cell": {"a": 3.854, "b": 3.982, "c": 10.274, "alpha": 89.59, "beta": 79.19, "gamma": 89.85}, "sites": [["Nb", "1a", 0, 0, 0], ["Nb", "1a", 0.3686, 0.1323, 0.2626], ["Mo", "1a", 0.2764, 0.1533, 0.6317], ["O", "1a", 0.1059, 0.0658, 0.8136], ["O", "1a", 0.2379, 0.5829, 0.6316], ["O", "1a", 0.2877, 0.0743, 0.4493], ["O", "1a", 0.3682, 0.5785, 0.2604], ["O", "1a", 0.4761, 0.0607, 0.0486], ["O", "1a", 0.7226, 0.0939, 0.6315], ["O", "1a", 0.8936, 0.0721, 0.2135], ["O", "1a", 0.9983, 0.5542, 0.0013]], "relaxed_in": "r²SCAN", "starting_structure": "a calculated one from the Alexandria database"}, "values": {"mean_charges_e": {"Nb": 2.88, "Mo": 2.89, "O": -1.08}, "charges_of_unlike_sites_e": {"O1": -1.09, "O2": -0.91, "O3": -1.09, "O4": -1.08, "O5": -1.23, "O6": -0.95, "O7": -1.23, "O8": -1.07}, "mean_basin_volumes_Å3": {"Nb": 9.5, "Mo": 9.0, "O": 15.2}}, "ground_state": {"method": "r²SCAN", "program": "our DFT code", "energy_above_hull_meV_per_atom": 14, "magnetic_order": "none"}, "notes_on_the_results": {"notes": ["The basins leave out 3% of the cell, where the density is under 0.001 electrons per bohr³."]}, "run_times": {"this_property": ["Our DFT code, r²SCAN single point with Bader charges (11 atoms, 240 k-points): 11 s on 16 vCPUs (Intel Xeon)."]}}